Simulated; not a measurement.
{"formula": "Tl2CaHgF6", "space_group": "P-1", "property": "effective masses", "method": {"name": "r²SCAN without spin–orbit coupling or phonons, as the bare bands' conductivity masses, averaged over each edge's carriers at 300 K", "program": "The DFT code and BoltzTraP2 26.3.1", "known_error": "We have no test on bands as narrow as its holes', whose masses depend strongly on the functional, and whose real carriers often hop as small polarons, while in our tests the electrons' masses of 12 semiconductors were 8% off HSE06's."}, "notes": ["A carrier's mass is the harmonic mean over directions.", "The distance to the next band is the least at one k-point, among the states within 0.1 eV of the edge.", "Spin–orbit coupling on its heavy atoms can change the masses markedly.", "Coordinates of k are in the reciprocal axes of the conventional cell.", "The remaining notes are on the crystal's structure and ground state.", "Without spin–orbit coupling, the gap in r²SCAN of a halide of Tl or Pb is typically about 10% too narrow."], "values": {"electron_mass_mₑ": 0.76, "electron_masses_by_direction_mₑ": {"along [01−1]": 0.49, "along [111]": 1.0, "at 18° from the normal to the bc plane": 1.1}, "electron_density_of_states_mass_mₑ": 0.86, "effective_density_of_conduction_states_at_300_K_per_cm3": 2e+19, "conduction_bottom_at": "zone-boundary point k = (0, 0.5, −0.5)", "distance_to_the_next_conduction_band_eV": 1.75, "hole_mass_mₑ": 3.1, "hole_masses_by_direction_mₑ": {"at 2° from [01−1]": 2.3, "at 10° from [1−1−1]": 3.2, "at 11° from a": 4.8}, "hole_density_of_states_mass_mₑ": 3.4, "effective_density_of_valence_states_at_300_K_per_cm3": 1.6e+20, "valence_top_at": "zone-boundary point k = (0, 0.5, −0.5)", "distance_to_the_next_valence_band_eV": 0.06}, "structure": {"cell": {"a": 6.255, "b": 6.262, "c": 6.28, "alpha": 89.27, "beta": 60.55, "gamma": 60.12}, "sites": [["Tl", "2i", 0.4908, 0.2635, 0.7645], ["Ca", "1a", 0, 0, 0], ["Hg", "1g", 0, 0.5, 0.5], ["F", "2i", 0.0092, 0.2934, 0.1893], ["F", "2i", 0.0581, 0.1736, 0.6784], ["F", "2i", 0.4911, 0.7104, 0.8035]], "relaxed_in": "r²SCAN", "starting_structure": "a calculated one from the Alexandria database"}, "ground_state": {"method": "r²SCAN", "program": "dft", "energy_above_hull_meV_per_atom": 43, "magnetic_order": "none"}, "notes_on_the_results": {"notes": ["The remaining notes are on the crystal's structure and ground state.", "The crystal's relaxation began in space group P1 with 10 atoms in the primitive cell, and ended within 0.03 Å of the higher symmetry of space group P-1."]}, "run_times": {"this_property": ["r²SCAN single point with band energies, 5 runs (10 atoms, 48 k-points): from 12 s (bands at 320 k-points) to 28 s (bands at 255 k-points) on 16 vCPUs (Intel Xeon), summing to 97 s.", "BoltzTraP2, band interpolation and Boltzmann transport (10 atoms, 4 bands, 670 irreducible k-points): 12 s on 4 vCPUs (AMD EPYC).", "Together these used 27 vCPU-minutes."]}}